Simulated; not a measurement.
{"formula": "LiSr2PuO6", "space_group": "P2_1/c", "property": "Bader charges", "method": {"name": "r²SCAN+U (U = 1 eV on Pu), with Bader's analysis of the density", "program": "our DFT code", "known_error": "In our tests on over 100 crystals, our DFT code's and VASP's mean charges of an element differed by 0.01 e in the median, and by about 0.3 e at most, in perchlorates, where our DFT code's match a calculation with all the electrons."}, "notes": ["A Bader charge is not an oxidation state: in a salt it's usually smaller, and in an alloy it also counts how the atoms share the space.", "Our own script averages the atoms' charges, and gives any maximum of the density on a bond between two like atoms of a non-metal or metalloid to those atoms.", "The values leave out spin–orbit coupling.", "The remaining notes are on the crystal's structure and ground state.", "With spin–orbit coupling a gap in r²SCAN+U is usually too narrow, so it needn't be nearer the real one than the gap without.", "r²SCAN+U can choose the wrong magnetic order, or give one to a crystal that really has none."], "caution": "The crystal's structure or ground state is in some doubt; see the notes after the results.", "values": {"mean_charges_e": {"Li": 0.91, "Sr": 1.64, "Pu": 2.66, "O": -1.14}, "mean_basin_volumes_Å3": {"Li": 3.2, "Sr": 16.5, "Pu": 12.6, "O": 14.4}}, "structure": {"cell": {"a": 5.769, "b": 5.802, "c": 9.916, "beta": 125.41}, "sites": [["Li", "2a", 0, 0, 0], ["Sr", "4e", 0.2416, 0.0374, 0.7481], ["Pu", "2d", 0.5, 0, 0.5], ["O", "4e", 0.188, 0.2017, 0.464], ["O", "4e", 0.2605, 0.7238, 0.46], ["O", "4e", 0.3326, 0.0185, 0.2595]], "relaxed_in": "r²SCAN+U (U = 1 eV on Pu)", "starting_structure": "a calculated one from the Alexandria database"}, "ground_state": {"method": "r²SCAN+U", "program": "our DFT code", "energy_above_hull_meV_per_atom": 0, "magnetic_order": "antiferromagnetic", "kind_of_order_is_decided_in_this_method": false}, "notes_on_the_results": {"notes": ["The remaining notes are on the crystal's structure and ground state.", "The ground state's moments on plutonium are the spins alone, without the orbital moments that spin–orbit coupling brings. The real moments on plutonium, and their order, may be quite different, or they may vanish.", "The magnetic order is undecided, since the lowest states are too close to rank with confidence.", "The gap depends on the order: in r²SCAN+U and on the same k-points, another state, with a net moment of 1.0 μB per formula unit, has a gap that is 0.12 eV narrower."]}, "run_times": {"this_property": ["Our DFT code, r²SCAN+U single point with Bader charges (20 atoms, 150 k-points, spin-polarised): 54 s on 16 vCPUs (AMD EPYC)."]}}